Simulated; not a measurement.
{"title": "SOCl₂ breaking its S–Cl bond, on bare Si(111), with adatoms and rest atoms (2×2)", "sort": "an etchant's dissociation", "process": "chemical etching, by neutral molecules or atoms in a vacuum, with no ions, light or solvent", "equation": "the surface + SOCl₂(g) → Cl (on 1 Si) + SOCl (on 1 Si)", "notation": "A star marks an atom that is bound to the rest of the solid, a dot a dangling bond, and (g) one molecule or atom in the gas.", "surface": "bare Si(111), with adatoms and rest atoms (2×2).", "molecules": ["SOCl₂, thionyl chloride"], "series": [{"series": "A molecule breaks one of its bonds on a bare surface (the surface: bare Si(111), with adatoms and rest atoms (2×2))", "what_changes": "the etchant", "here": "SOCl₂"}, {"series": "A molecule breaks one of its bonds on a bare surface (the etchant: SOCl₂)", "what_changes": "the surface and its site", "here": "bare Si(111), with adatoms and rest atoms (2×2)"}], "method": {"slab": "The slab was cut from the bulk crystal, with 3 bilayers, adatoms on T4 sites and an H-capped back. The lowest bilayer and its H are held. For this record DFT relaxed all but the 36 held atoms of the slab's 87 (Si₇₅H₁₂), in a periodic cell of 13.31 by 13.31 Å at 120° (1.54 nm²) that is 27.5 Å high.", "dft": "Plane-wave PAW DFT, with a cutoff of 540 eV (around which the plane waves fade out), a 2×2 mesh of k-points shifted from Γ by 0.5 and 0.5 of a step, Gaussian smearing of 0.01 eV and a dipole correction. Each gas is one molecule in a box, at the same cutoff. Structures were converged on r²SCAN+rVV10's own forces, to 0.03 eV/Å unless a doubt says otherwise, by our optimiser, in which a learned potential only chooses the next point. Each energy is then a single point with a search for lower electronic states, magnetic ones included. The values in HSE06-D3(BJ), rev-vdW-DF2 and RPBE are such single points on r²SCAN+rVV10's structures, and not those methods' own minima or saddles. RPBE has no dispersion term, so can put a state that dispersion binds, as it does a large adsorbed molecule, far too high.", "search": "Paths were searched with the potential PET-MAD (PET-MAD-S 1.6, learned from r²SCAN without spin), with D3(BJ) added. From 4 choices of reacting atoms it relaxed 112 poses with the bonds half made, tried to climb from 18 of them to saddles, and drove the bonds from 10 other starts, and found 8 paths, repeats included. The choices were of these sorts: with only Cl drawn to Si; with Cl drawn to Si and S to Si. 2 of the lowest paths were then tried in DFT. The record gives one that runs downhill from the gas if there is one, and otherwise the lowest, preferring those without side reactions. A lower path, or another reaction altogether, may exist. Any barrier between the gas and the path's start wasn't searched for in DFT. Beside those counts, a second search from 40 new starts, with another learned potential, offered DFT no further path. The lowest product was sought from poses of the whole gas, and then by 446 relaxations in another learned potential, with the fragments set down at random sites or as in like cases' products. DFT relaxed 4 of the forms that those searches gave, and 1 more, built by rule from this or like cases' products. The times that are listed leave out those searches' runs on the potentials.", "zero_point_terms": "They are harmonic, from the vibrations of 9 atoms at and around the reacting bonds, with all the others held.", "warnings": "The optimiser's points go through the program's interface for dynamics, which can warn of a trajectory's energy whenever the search jumps to an unrelated structure. A real change of electronic state at a given structure shows against its single point, and is then listed as a doubt."}, "known_errors": ["This sort of step hasn't been checked against measurements. Where 17 saddles from the same search were set against experiments, mostly for small molecules on silicon and metals, r²SCAN+rVV10's energy from the gas was off by 0.38 eV on average (70% of their mean size), and too low in 16.", "In a random 44 steps with a whole barrier, a harder search from another seed moved that by a mean 0.04 eV (3%), and lowered no highest saddle by over 0.05 eV, but in two it found only a barrier 0.3 or 0.5 eV (5 or 48%) higher. Of eight with a partial or stray path, it lowered one by 1.05 eV (75% of those barriers' mean). Of 11 with no barrier, it gave a saddle in one. ", "Energies are electronic ones, extrapolated to no smearing, with no zero-point, thermal or entropy terms and no spin–orbit coupling. They hold for this slab and coverage, and the slab's size wasn't varied for this case."], "doubts": ["Some of these results are doubtful; see the notes after them."], "reacting_bonds": {"mechanism_searched": "One S–Cl bond parts. The halves were drawn towards open atoms of the surface, but are free to end anywhere, or to part further.", "site_and_mechanism": "with only Cl drawn to Si", "bonds_to_break": ["Cl90–S88"], "pairs_that_the_search_drew_together": ["Si62–Cl90"]}, "outcome": "No barrier was found along this path. DFT followed it downhill to the reacted state. It starts 0.36 eV below the reactants apart, with the gas's nearest atom 3.5 Å from one of the surface's. The gas can also stay whole, as the adsorbed complex, and the barrier from that is unknown. The lowest product found with no other bond of the gas parted is another form of Cl (on 1 Si) + SOCl (on 1 Si).", "values": [{"quantity": "barrier from the path's start to its end", "definition": "No saddle was found, in r²SCAN+rVV10. The other methods didn't test that.", "eV": {"r²SCAN+rVV10": 0.0}}, {"quantity": "adsorption energy", "definition": "The energy of the adsorbed complex less that of the reactants apart. It's negative where the gas binds, before any of its bonds parts. In that state it already has a chemical bond to the surface (Si62–S88 at 2.67 Å). Only places near the reacting sites were searched.", "eV": {"r²SCAN+rVV10": -0.59, "HSE06-D3(BJ)": -0.59, "rev-vdW-DF2": -0.6, "RPBE": 0.02}, "agreement": "The slab's 3 methods with dispersion agree on the sign, and span 0.01 eV, or 2% of r²SCAN+rVV10's value.", "zero_point_term_to_add_eV": {"r²SCAN+rVV10": 0.01}}, {"quantity": "reaction energy", "definition": "The energy of the path's end less that of the reactants apart. It's negative where the step releases energy. The product is the minimum in which this path ends, and may not be the lowest.", "eV": {"r²SCAN+rVV10": -2.98, "HSE06-D3(BJ)": -3.2, "rev-vdW-DF2": -2.77, "RPBE": -1.99}, "agreement": "The slab's 3 methods with dispersion agree on the sign, and span 0.43 eV, or 14% of r²SCAN+rVV10's value. RPBE, without dispersion, has the same sign as r²SCAN+rVV10.", "zero_point_term_to_add_eV": {"r²SCAN+rVV10": 0.02}}, {"quantity": "reaction energy to the lowest product found", "definition": "The energy of the same bond's splitting, to the lowest product of a separate search over sites and conformers, which a learned potential proposed and DFT relaxed. No path to that product was calculated. This case's series take this value. In it S88 is bonded to O89 and Cl91; Cl90 is bonded to Si73.", "eV": {"r²SCAN+rVV10": -3.69, "HSE06-D3(BJ)": -4.02, "rev-vdW-DF2": -3.38, "RPBE": -2.61}, "agreement": "The slab's 3 methods with dispersion agree on the sign, and span 0.64 eV, or 17% of r²SCAN+rVV10's value. RPBE, without dispersion, has the same sign as r²SCAN+rVV10."}], "states": {"about": "All of these are r²SCAN+rVV10's, unless a key names another method. An atom's number is its place in the cell, and a bonded neighbour is any atom within about 1.3 times the sum of the covalent radii, which at a saddle can be a mere contact. Energies count from the surface before the step, with any arriving gas far away. Bader's charges are left out where their basins were doubtful, and on a slab with covalent bonds between like atoms, where their signs can mislead. Löwdin's are on another scale, and are too positive by the electrons that their orbitals miss, as their mean shows. A slab's gap and edges are those of the whole thin slab at its k-points, surface states and underside included, so they aren't the material's own. Those points omit Γ, so they can overstate even the slab's gap, and serve only to compare states. Where a molecule has no bound empty level, its LUMO is a state of its box. The dipole is the whole cell's, and is positive where its positive end is on top.", "in_order": [{"state": "the surface before the step", "is": "a minimum", "bonded_neighbours_Å": {"Si62": "Si59 2.35, Si51 2.35, Si50 2.35"}, "loewdin_charges_e": {"Si62": -0.18, "mean of all atoms": 0.04}, "gap_eV": {"r²SCAN+rVV10": 0.81, "HSE06-D3(BJ)": 1.13}, "band_edges_from_the_vacuum_eV": {"r²SCAN+rVV10": {"highest_filled": -5.11, "lowest_empty": -4.31}, "HSE06-D3(BJ)": {"highest_filled": -5.25, "lowest_empty": -4.11}}, "dipole_e_Å": -0.2}, {"state": "the arriving gas", "is": "a molecule of SOCl₂", "lengths_Å": {"Cl90–S88": 2.09}, "bonded_neighbours_Å": {"S88": "O89 1.44, Cl90 2.09, Cl91 2.09", "Cl90": "S88 2.09"}, "loewdin_charges_e": {"S88": 1.28, "Cl90": -0.17, "mean of all atoms": 0.09}, "homo_lumo_gap_eV": {"r²SCAN+rVV10": 4.43, "HSE06-D3(BJ)": 5.38}}, {"state": "the adsorbed complex", "is": "a minimum off the path, the lowest that was found with the gas whole, which may lie at another site", "energy_eV": -0.59, "lengths_Å": {"Cl90–S88": 2.15, "S88–Si62": 2.67, "Cl90–Si62": 3.36}, "bonded_neighbours_Å": {"Si62": "Si51 2.33, Si59 2.33, Si50 2.33, S88 2.67", "S88": "O89 1.46, Cl90 2.15, Cl91 2.27, Si62 2.67", "Cl90": "S88 2.15"}, "loewdin_charges_e": {"Si62": -0.08, "S88": 1.17, "Cl90": -0.21, "mean of all atoms": 0.05}, "gap_eV": {"r²SCAN+rVV10": 0.59, "HSE06-D3(BJ)": 0.91}, "dipole_e_Å": -1.07, "other_bonds_since_the_reactants": "Si62–S88 formed"}, {"state": "the path's start", "is": "no minimum, but the point from which DFT's free relaxation began, as the potential's search placed it", "energy_eV": -0.36, "lengths_Å": {"Cl90–S88": 2.1, "Si62–Cl90": 3.91}}, {"state": "the path's end", "is": "a minimum", "energy_eV": -2.98, "lengths_Å": {"Cl90–S88": 3.77, "Si62–Cl90": 2.09}, "bonded_neighbours_Å": {"Si62": "Cl90 2.09, Si51 2.34, Si50 2.34, Si59 2.34", "S88": "O89 1.59, Cl91 2.05", "Cl90": "Si62 2.09"}, "loewdin_charges_e": {"Si62": 0.38, "S88": 0.6, "Cl90": -0.25, "mean of all atoms": 0.05}, "gap_eV": {"r²SCAN+rVV10": 0.66, "HSE06-D3(BJ)": 0.98}, "dipole_e_Å": -0.33, "other_bonds_since_the_reactants": "Si63–O89 formed"}]}, "structures": {"about": "Positions in Å of the reacting groups and the atoms that hold them, with the vacuum along +z. The minima and saddles are r²SCAN+rVV10's. The slab is periodic in its plane, so two bonded atoms may be printed a cell apart.", "the path's start": "Si50 4.30 0.00 13.92; Si51 1.18 1.80 13.93; Si59 1.18 -1.80 13.92; Si62 2.22 -0.01 15.03; Si63 -1.16 1.83 14.47; S88 0.87 4.10 18.16; O89 -0.39 4.14 17.45; Cl90 1.46 2.09 18.24; Cl91 0.47 4.39 20.19", "the path's end": "Si50 4.43 -0.01 13.87; Si51 1.09 1.92 13.83; Si59 1.08 -1.92 13.87; Si62 2.20 0.01 14.57; Si63 -1.11 1.94 14.80; S88 -0.83 2.00 17.79; O89 -0.51 2.62 16.36; Cl90 2.18 0.03 16.66; Cl91 -2.61 2.86 18.32"}, "notes_on_the_results": {"doubts": ["The (2×2) pattern is a model of the real face's larger 7×7 reconstruction."]}, "run_times": ["search for the step's paths with the learned potential PET-MAD and D3(BJ) (91 atoms): 1,704 s on 16 vCPUs (AMD EPYC).", "starts for a second search with the learned potential PET-MAD and D3(BJ) (91 atoms): 221 s on 8 vCPUs (AMD EPYC).", "searches for saddles and their ends with a learned potential, and not DFT (91 atoms): 97 s on one shared H100.", "r²SCAN+rVV10 relaxation, with the learned potential PET-MAD choosing the steps, 11 runs (87 to 91 atoms): 48 to 665 s each on 16 vCPUs (AMD EPYC, AMD EPYC 9755, Intel Xeon, Intel Xeon Platinum 8488C).", "r²SCAN+rVV10 single point, with a search for lower electronic states, 13 runs (87 to 91 atoms): 139 to 638 s each on 16 vCPUs (AMD EPYC, AMD EPYC 9755, Intel Xeon, Intel Xeon 6975P-C).", "r²SCAN+rVV10 relaxation of a molecule in the DFT code, with the learned potential PET-MAD choosing the steps (4 atoms): 26 s on 8 vCPUs (AMD EPYC).", "r²SCAN+rVV10 single point of a molecule in the DFT code, with a search for lower electronic states (4 atoms): 29 s on 8 vCPUs (AMD EPYC).", "r²SCAN+rVV10 search for saddles and their ends in the DFT code, with the learned potential PET-MAD choosing the steps (91 atoms): 3,127 s on 16 vCPUs (AMD EPYC).", "rev-vdW-DF2 single point, with a search for lower electronic states, 2 runs (87 to 91 atoms): 133 to 205 s each on 16 vCPUs (Intel Xeon, Intel Xeon 6975P-C).", "RPBE single point, with a search for lower electronic states, 2 runs (87 to 91 atoms): 148 to 154 s each on 16 vCPUs (AMD EPYC 9755, Intel Xeon).", "HSE06-D3(BJ) single point, with a search for lower electronic states (91 atoms): 20 s on one H100.", "rev-vdW-DF2 single point of a molecule in the DFT code, with a search for lower electronic states (4 atoms): 25 s on 8 vCPUs (AMD EPYC).", "RPBE single point of a molecule in the DFT code, with a search for lower electronic states (4 atoms): 14 s on 8 vCPUs (AMD EPYC).", "HSE06-D3(BJ) single point of a molecule in the DFT code, with a search for lower electronic states (4 atoms): 24 s on 8 vCPUs (AMD EPYC).", "HSE06-D3(BJ) single point, with a search for lower electronic states (87 atoms): 423 s on 16 vCPUs (AMD EPYC).", "rev-vdW-DF2 single points on 2 structures in the DFT code, with a search for lower electronic states (91 atoms): 460 s on 16 vCPUs (Intel Xeon).", "RPBE single points on 2 structures in the DFT code, with a search for lower electronic states (91 atoms): 366 s on 16 vCPUs (Intel Xeon).", "HSE06-D3(BJ) single points on 2 structures in the DFT code, with a search for lower electronic states (91 atoms): 1,621 s on 16 vCPUs (Intel Xeon).", "r²SCAN+rVV10 force constants by finite differences in the DFT code, 3 runs (87 to 91 atoms): 571 to 1,571 s each on 16 vCPUs (AMD EPYC 9755, Intel Xeon Platinum 8488C).", "r²SCAN+rVV10 force constants by finite differences in the DFT code (4 atoms): 85 s on 8 vCPUs (AMD EPYC)."]}